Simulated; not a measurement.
{"fragment": "C2H5", "formula": "C2H5", "covered_by": "PhEt*, 3 in the cell, or 1.7 a nm²", "abbreviations": {"PhEt": "ethylbenzene, C8H10"}, "face": "Mo(110)", "about": "Part of a network of reactions for the thermal atomic layer deposition of Mo on itself. The slab was cut from the crystal at rev-vdW-DF2's lattice (a = 3.149 Å), and is 6.7 Å thick, with its lowest 50% of atoms held. In rev-vdW-DF2's tests of this slab with Cl, CO and an adatom, a finer k-mesh than the energies' moved an energy of adsorption by up to 0.03 eV (1.5%), a wider cell (where the site was the same) by 0.02 eV (0.8%), and more held layers by 0.02 eV (0.9%), where the percentages are of those energies' mean size. ", "method": "Plane-wave PAW DFT in our DFT code. rev-vdW-DF2 made the structures and vibrations, from starts that learned potentials proposed, and r²SCAN+rVV10, optB88-vdW and RPBE are single points on those structures. optB88-vdW is close kin to rev-vdW-DF2, so their agreement shows little. RPBE has no dispersion, so it binds large fragments too weakly, to the slab and to each other. A star marks what is adsorbed. Energies are electronic, with no zero-point energy unless they say so. PET-MAD ran with D3 dispersion. The slab is Mo100, with its lowest 50 atoms held, in a cell of 1.75 nm² by 25 Å, with a dipole correction. Its k-mesh is 2×2 shifted for structures and 3×3 for energies, which are extrapolated from a Gaussian smearing of 0.2 eV. Each energy had a search for lower electronic states. rev-vdW-DF2's also tested for a magnet, and the other methods have spin only where it found one. In a bond or a structure the slab's atoms are marked (s) and the layer's (l), and z is from the slab's highest atom under the layer alone. Atoms count as bonded within 1.22 times the sum of their covalent radii plus 0.1 Å, and hollows of different stacking aren't told apart. Wavenumbers are with the slab held still, so by the reduced mass the stretch of a bond to one of its atoms is too low, by up to about half where that atom is much the lighter. The layer is held still too, so the stretch of a heavy atom's bond to one of its light atoms can be several times too low. The layer's copies are spectators, and whatever the equation names is added to them. Every structure has that same count, which stay whole on the slab but are arranged anew, and its energy is taken against the layer alone, as its own search arranged it, which needn't be the lowest way. What is added can squeeze the spectators into the rest of a small cell, which can cost more than on a wide face at this coverage. Only a metal atom that is added, bare or in a complex, may bond to spectators, and not if one of its ligands is their like. Any other bond to one counts as another species, and so as another step. Whether such a layer would form, or last at a process's temperature, isn't tested here.", "the_layer_alone_in_rev-vdW-DF2": {"copies_by_their_bonds": {"C to 1 Mo (×3); C to 2 Mo (×2); C to 3 Mo": 3}}, "known_errors": ["Against 9 binding energies of H, O and small molecules on Ru, Rh and Ir, derived from measurements, the mean absolute error was 0.33 eV (29% of the mean size) in rev-vdW-DF2, 0.49 (43%) in r²SCAN+rVV10, 0.33 (29%) in optB88-vdW and 0.29 (25%) in RPBE. In rev-vdW-DF2, all of them were too strong. RPBE's error is mostly that of NH₃ and two alkanes, which it binds too weakly or not at all. In rev-vdW-DF2, 7 differences between them of over 0.2 eV (0.61 on average) were 25% off, and 100% had the right sign. So rev-vdW-DF2 missed our pass mark (0.2 eV and 25%, with differences under 50% off and 85% right in sign). Trends between faces are barely tested. No measured case had a halogen, a precursor or a large ligand, or was on Mo or a compound.", "That check is of clean faces. Among spectators only two values were checked, water's binding among O on Ru and CO's barrier to burning among O on Rh (with 0.44 of a layer, against the measured 0.5), and the mean absolute error was 0.18 eV (20% of the mean size) in rev-vdW-DF2, 0.33 (37%) in r²SCAN+rVV10, 0.18 (21%) in optB88-vdW and 0.27 (30%) in RPBE. These are too few for a pass.", "A lower arrangement may exist. A fragment that is no step's reactant has seldom had such a start.", "Of 161 random states and tops on covered faces, a search twice as long from another seed found one lower by over 0.1 eV for 29 (18%), by 1.12 eV at most, and only a higher one for 25. It found one for 1 of the 2 that had none.", "In 14 random cases with no spin in the narrower cells, VASP's r²SCAN+rVV10 gave the saddles' heights over their two ends within 0.008 eV of this program's on average (1.0% of their mean size), and 0.04 eV at worst."], "search": "The learned potential PET-MAD relaxed 73 starts, and then 32 changes to the lowest. Some were set aside, as a spectator broke up (8 starts); it broke up (2 starts); it bonded to a spectator (1 start). Another learned potential relaxed the lowest again. DFT relaxed 4 of the proposed structures.", "reaction": "2 CH4(g) → C2H5* + 1.5 H2(g)", "its_energy_eV": {"covered": {"rev-vdW-DF2": 0.58, "r²SCAN+rVV10": 0.59, "optB88-vdW": 0.62, "RPBE": 1.6, "range": "1.02 eV, 120% of their mean size (0.04 eV without RPBE)", "signs": "agree"}, "clean": {"rev-vdW-DF2": 0.4, "r²SCAN+rVV10": 0.38, "optB88-vdW": 0.49, "RPBE": 1.32}}, "rise_from_the_clean_face_eV": {"rev-vdW-DF2": 0.17, "r²SCAN+rVV10": 0.21, "optB88-vdW": 0.14, "RPBE": 0.28, "range": "0.14 eV, 70% of their mean size (0.07 eV without RPBE)", "signs": "agree"}, "in_rev-vdW-DF2": {"bonded": "C to 3 Mo; H to 1 Mo (×2); C to 1 Mo", "bonded_on_the_clean_face": "C to 3 Mo; H to 1 Mo (×3); C to 1 Mo", "bonds_to_the_slab_Å": {"C1–Mo(s)": [2.26, 2.47, 2.49], "H2–Mo(s)": [2.17], "C4–Mo(s)": [2.56], "H7–Mo(s)": [2.09]}, "own_bonds_Å": {"C1–H2": 1.13, "C1–H3": 1.14, "C1–C4": 1.52, "C4–H5": 1.1, "C4–H6": 1.1, "C4–H7": 1.15}, "bader_charge_e": -0.54, "bader_charges_e": {"C1": -0.43, "H2": -0.04, "H3": -0.04, "C4": -0.03, "H5": 0.02, "H6": 0.02, "H7": -0.05}, "work_function_eV": {"the_layer_alone": 3.58, "with_it": 3.47}, "wavenumbers_cm-1": "126 148 232 243 273 398 610 921 947 1008 1132 1157 1262 1316 1377 1502 2342 2561 2578 2940 3006", "to_the_nearest_spectators_Å": ["H2–H(l) 2.83", "H6–H(l) 2.93", "H5–H(l) 3.30"], "structure_Å": "C1 0.00 0.00 1.67; H2 -1.04 -0.36 1.94; H3 -0.02 1.10 1.94; C4 1.04 -0.73 2.51; H5 1.63 -0.04 3.14; H6 0.59 -1.52 3.13; H7 1.84 -1.29 1.91; Mo(s) 0.27 1.69 -0.14; Mo(s) 1.22 -0.85 -0.04; Mo(s) -1.48 -0.85 -0.13; H(l) -3.62 -1.28 2.67; H(l) -0.48 -4.23 2.81; H(l) 3.27 2.74 2.46"}, "notes": ["Some of the clean face's values are from a cell of another width."], "run_times": ["a search for a fragment's layers with the learned potential PET-MAD (226 atoms): 3,383 s on 16 vCPUs (AMD EPYC).", "anneals by molecular dynamics, and relaxations with a learned potential, and not DFT (154 atoms): 136 s on one shared H100.", "relaxations with a learned potential, and not DFT, 2 runs (154 to 161 atoms): 2 to 3 s each on one shared H100.", "rev-vdW-DF2 relaxation of a slab in our DFT code, 9 runs (154 to 161 atoms): 256 to 669 s each on 16 vCPUs (AMD EPYC, Intel Xeon).", "a run of our DFT code that needed more memory (154 atoms): 186 s on 16 vCPUs (AMD EPYC).", "rev-vdW-DF2 single point on a slab in our DFT code, with a search for lower electronic states (154 atoms): 259 s on 32 vCPUs (AMD EPYC).", "a search for a fragment's poses with the learned potential PET-MAD (107 atoms): 189 s on 16 vCPUs (AMD EPYC).", "a search for a fragment's poses among spectators with the learned potential PET-MAD (161 atoms): 1,044 s on 16 vCPUs (Intel Xeon).", "rev-vdW-DF2 single point on a slab in our DFT code, with a search for lower electronic states, 3 runs (154 to 161 atoms): 61 to 884 s each on 16 vCPUs (AMD EPYC).", "r²SCAN+rVV10 single point on a slab in our DFT code, with a search for lower electronic states, 2 runs (154 to 161 atoms): 332 to 684 s each on 16 vCPUs (AMD EPYC, Intel Xeon).", "optB88-vdW single point on a slab in our DFT code, with a search for lower electronic states, 2 runs (154 to 161 atoms): 117 to 167 s each on 16 vCPUs (AMD EPYC).", "RPBE single point on a slab in our DFT code, with a search for lower electronic states, 2 runs (154 to 161 atoms): 88 to 94 s each on 16 vCPUs (AMD EPYC).", "rev-vdW-DF2 force constants of an adsorbate by finite differences in our DFT code, 2 runs (161 atoms): 628 to 2,003 s each on 16 vCPUs (AMD EPYC, Intel Xeon)."]}